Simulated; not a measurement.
{"formula": "Ca2Cu3InGa4", "space_group": "P-4m2", "property": "electric field gradients and quadrupole couplings", "method": {"name": "r²SCAN", "program": "dft", "known_error": "In our tests on 74 crystals, 83 quadrupole couplings of various elements lay typically 10% from the measured ones, and within 25% four times in five, though small ones can be far off."}, "notes": ["The gradients are for atoms at rest. Vzz is the tensor's principal value of largest size. A coupling is the size of eQVzz/h, for the isotope's tabulated quadrupole moment Q (Stone, IAEA, INDC(NDS)-0833, 2021). A site's number counts its element's sites in the structure's order.", "Spin–orbit coupling is left out, which can move the gradients at and beside In. In our tests it moved some heavy elements' by next to nothing, and Bi's in Bi₂Se₃ by over half."], "caution": "Some of these results are doubtful; see the notes after them.", "values": {"sites": {"Ca": {"Vzz_1e21_V_per_m2": 1.4, "asymmetry": 0.31, "isotope": "43Ca", "quadrupole_coupling_size_MHz": 1.38, "highest_NQR_line_MHz": 0.293}, "Cu1": {"Vzz_1e21_V_per_m2": -0.63, "asymmetry": 0.0, "Vzz_axis": "along c", "isotope": "63Cu", "quadrupole_coupling_size_MHz": 3.36, "highest_NQR_line_MHz": 1.68}, "Cu2": {"Vzz_1e21_V_per_m2": -1.0, "asymmetry": 0.32, "Vzz_axis": "along c (towards a neighbouring Ga)", "isotope": "63Cu", "quadrupole_coupling_size_MHz": 5.34, "highest_NQR_line_MHz": 2.71}, "In": {"Vzz_1e21_V_per_m2": -3.88, "asymmetry": 0.0, "isotope": "115In", "quadrupole_coupling_size_MHz": 72.5, "highest_NQR_line_MHz": 12.1}, "Ga1": {"Vzz_1e21_V_per_m2": -2.61, "asymmetry": 0.0, "isotope": "69Ga", "quadrupole_coupling_size_MHz": 10.8, "highest_NQR_line_MHz": 5.39}, "Ga2": {"Vzz_1e21_V_per_m2": -2.34, "asymmetry": 0.0, "isotope": "69Ga", "quadrupole_coupling_size_MHz": 9.68, "highest_NQR_line_MHz": 4.84}, "Ga3": {"Vzz_1e21_V_per_m2": -2.41, "asymmetry": 0.54, "isotope": "69Ga", "quadrupole_coupling_size_MHz": 9.95, "highest_NQR_line_MHz": 5.21}}}, "structure": {"cell": {"a": 4.174, "c": 10.689}, "sites": [["Ca", "2g", 0, 0.5, 0.2621], ["Cu", "1a", 0, 0, 0], ["Cu", "2g", 0, 0.5, 0.6235], ["In", "1b", 0.5, 0.5, 0], ["Ga", "1c", 0.5, 0.5, 0.5], ["Ga", "1d", 0, 0, 0.5], ["Ga", "2g", 0, 0.5, 0.8463]], "relaxed_in": "r²SCAN", "starting_structure": "a calculated one from the Alexandria database"}, "ground_state": {"method": "r²SCAN", "program": "dft", "energy_above_hull_meV_per_atom": 48, "magnetic_order": "none"}, "notes_on_the_results": {"notes": ["At Cu1, a coarser mesh of k-points changes the gradient by 16%.", "By Löwdin's projections, Cu1's d orbitals hold 9.73 electrons, and dxy + dx²−y² − (dxz + dyz)/2 − dz² is +0.01, with z along the axis of Vzz; Cu2's d orbitals hold 9.69 electrons, and dxy + dx²−y² − (dxz + dyz)/2 − dz² is 0.00, with z along the axis of Vzz. These counts move charge from anions to cations, so they compare only between sites with like neighbours, and to about 0.03 electron. A positive imbalance makes Vzz more positive, but uneven p orbitals, which aren't counted, often outweigh it.", "At Ca, In, Ga1, Ga2 and Ga3, a coarser mesh of k-points may change the gradient by up to a quarter, or by 0.04 × 10²¹ V/m² where it is small."]}, "run_times": {"this_property": ["r²SCAN single point with electric field gradients (10 atoms, 2,250 k-points): 38 s on 16 vCPUs (AMD EPYC).", "r²SCAN single point with electric field gradients (10 atoms, 968 k-points): 59 s on 4 vCPUs (AMD EPYC).", "r²SCAN single point (10 atoms, 486 k-points): 52 s on 4 vCPUs (AMD EPYC).", "Together these used 18 vCPU-minutes."]}}